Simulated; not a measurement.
{"formula": "CaAu6", "space_group": "C2/c", "property": "orbital make-up of the electronic states", "method": {"name": "r²SCAN, with Löwdin's projections of the states", "program": "our DFT code", "known_error": "In our tests on 61 crystals, our DFT code and VASP agreed within 0.05 eV on a centre and 1 point on a share nine times in ten, but another choice of orbitals often changes a share by 10 to 60% of itself, and typically moves a centre by 0.1 eV, or by 0.3 for an early metal's d and 0.7 for a metal's p."}, "notes": ["Our DFT code projects the states on free atoms' orbitals, made orthogonal by Löwdin's method, and our own script averages over energy, so counts and shares are approximate.", "A shell's centre is the mean energy of the middle 80% of its filled states, over all its element's atoms, and its marks are the means around their 10% and 90% points. Its count includes its share of the bonds, so a formally empty shell has one too.", "Energies are from the Fermi level, and states are counted down to −12 eV. A shell may have gaps between its marks, so its centre is a mean and needn't be a level. Weight in a distant band can pull a mark far out, and the centre too.", "Densities of states are of both spins, and are converged to about 5%, except beside narrow peaks and in dips. Those at the Fermi level are averaged over about 0.1 eV, so beside a steep edge they take in its tail.", "The empty d shell of Ca is projected on for the shares, and not for the counts.", "The d shell of Ca is wide enough to take in part of the neighbours' states, so its weight at the Fermi level can be too high.", "These states are calculated without spin–orbit coupling, which would split Au 5d."], "caution": "Some of these results are doubtful; see the notes after them.", "structure": {"cell": {"a": 7.772, "b": 7.822, "c": 9.131, "beta": 101.03}, "sites": [["Ca", "4e", 0, 0.1914, 0.25], ["Au", "8f", 0.0985, 0.4338, 0.6347], ["Au", "8f", 0.1515, 0.1825, 0.87], ["Au", "8f", 0.1964, 0.0778, 0.5825]], "relaxed_in": "r²SCAN", "starting_structure": "a calculated one from the Open Quantum Materials Database"}, "values": {"filled_shells": {"Au 5d": {"electrons_per_atom": 9.8, "centre_eV": -4.35, "lower_mark_eV": -6.2, "upper_mark_eV": -2.5}}, "states_at_the_fermi_level_per_eV_per_atom": 0.3, "mean_states_per_eV_per_atom_in_ranges_from_the_fermi_level": {"−1.5 to 0 eV": 0.27, "−0.3 to 0 eV": 0.26, "0 to 0.3 eV": 0.29, "0 to 1.5 eV": 0.32}, "shares_at_the_fermi_level_percent": {"Au 5d": 22, "Ca 3d": 12, "the rest": 67}, "states_at_the_fermi_level_per_eV_per_atom_of_its_element": {"Ca 3d": 0.24, "Au 5d": 0.075}}, "ground_state": {"method": "r²SCAN", "program": "our DFT code", "energy_above_hull_meV_per_atom": 0, "magnetic_order": "none"}, "notes_on_the_results": {"notes": ["Within 1.5 eV of the Fermi level the density of states, per eV and atom and averaged over about 0.1 eV, is highest (0.37) at +1.15 eV. Within 1.5 eV of the Fermi level it is lowest (0.24) at the lower end of that range.", "The rest of the states lies in shells that aren't named, such as most elements' outer s, or in no orbital, as between the atoms. At the Fermi level it is so large that the named shells are a poor description. Most metals' empty p shells aren't projected on, so their neighbours' counts and shares take in part of that weight."]}, "run_times": {"this_property": ["Our DFT code, r²SCAN single point with density of states, 2 runs (14 atoms, 196 k-points, 1,152-point k-mesh for the density of states): 55 s to 1.8 min each on 16 vCPUs.", "Of these, the runs added for the analysis of the shells (methods run: r²SCAN) used 15 vCPU-minutes.", "Of these, the runs added for the analysis of the Fermi level (methods run: r²SCAN) used 29 vCPU-minutes.", "A calculation may also rest on runs that weren't added for it."]}}